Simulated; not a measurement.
{"formula": "Sc5Ni4Rh", "space_group": "P4/mmm", "property": "plasma frequency and Fermi velocity", "method": {"name": "r²SCAN", "program": "The DFT code and BoltzTraP2 26.3.1", "known_error": "In our tests on 28 metals, its plasma frequencies missed the measured ones by 13% in the median and were mostly too high, most of all in the magnets Fe and FeSn, at 1.7 and 2.6 times the measured."}, "notes": ["BoltzTraP2 interpolated the bands from 840 irreducible k-points. The sums over the Fermi surface are at 300 K, without spin–orbit coupling. The plasma frequency is Drude's, unscreened. All electrons are taken to have one mean free path λ, which isn't calculated. Correlations that make electrons heavier are left out."], "structure": {"cell": {"a": 3.157, "c": 15.833}, "sites": [["Sc", "1a", 0, 0, 0], ["Sc", "2g", 0, 0, 0.1983], ["Sc", "2g", 0, 0, 0.3966], ["Ni", "2h", 0.5, 0.5, 0.0994], ["Ni", "2h", 0.5, 0.5, 0.2976], ["Rh", "1d", 0.5, 0.5, 0.5]], "relaxed_in": "r²SCAN", "starting_structure": "a calculated one from the Alexandria database"}, "values": {"plasma_frequency_eV": 5.29, "rms_fermi_velocity_1e5_m_per_s": 5.44, "resistivity_times_mean_free_path_1e-16_ohm_m2": 9.98, "lowest_plasma_frequency_eV": 5.27, "highest_plasma_frequency_eV": 5.32, "resistivity_times_mean_free_path_along_best_axis_1e-16_ohm_m2": 9.69, "resistivity_times_mean_free_path_along_worst_axis_1e-16_ohm_m2": 10.6}, "ground_state": {"method": "r²SCAN", "program": "dft", "energy_above_hull_meV_per_atom": 3, "magnetic_order": "none"}, "notes_on_the_results": {"notes": ["The plasma frequency is 5.27 eV in the ab plane and 5.32 along c, with a root mean square of 5.29. On their own k-mesh, these sums have 0.57 states per eV and atom at the Fermi level.", "The resistivity times λ is 9.69 × 10⁻¹⁶ Ω m² in the ab plane and 10.6 along c, with a harmonic mean of 9.98."]}, "run_times": {"this_property": ["r²SCAN single point with band energies (10 atoms, 324 k-points, bands at 63 k-points): 20 s on 4 vCPUs (AMD EPYC).", "r²SCAN single point with band energies, 6 runs (10 atoms, 324 k-points): from 10 s (bands at 144 k-points) to 22 s (bands at 840 k-points) on 16 vCPUs (AMD EPYC), summing to 97 s.", "BoltzTraP2, band interpolation and Boltzmann transport, 4 runs (10 atoms): from 7 s (8 bands, 63 irreducible k-points) to 11 s (10 bands, 840 irreducible k-points) on 4 vCPUs (Intel Xeon), summing to 33 s.", "Together these used 29 vCPU-minutes."]}}